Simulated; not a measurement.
{"formula": "Ac3FeGa2O9", "space_group": "P-3m1", "property": "relaxed structure and formation energy", "method": {"name": "r²SCAN+U (U = 2.5 eV on Fe)", "program": "dft", "known_error": "On oxides and halides with a U in our tests, it missed measured formation enthalpies by 0.03 eV per atom and volumes by 1% on average."}, "notes": ["A learned potential took the relaxation's first steps, and DFT finished it. No distortion of lower symmetry was looked for, except any that an order of spins or orbitals brings, so the crystal may be unstable against one.", "The values with spin–orbit coupling rest on a further run, with no atom moved and the spins started along c. All the others leave it out.", "The hull is built from a list of measured and predicted phases of these elements, in the same method. Most of those were relaxed by a learned potential and then loosely by DFT, which in a few left the potential's cell as it was.", "The energies of the metals with a U, and of O₂, F₂ and Cl₂, each have a shift that is fitted to measured formation enthalpies.", "A label such as Ac1 counts that element's sites, in the structure's order.", "The formation energy is relative to Fe's fitted energy, α-Ga, fcc Ac and O₂'s fitted energy.", "Our list of phases has no other structure of this formula, so none was compared.", "Actinium has no stable isotope, so this crystal is radioactive.", "Its gap is called direct or indirect in the zone of the magnetic cell, which is twice as large as the crystal's primitive cell and folds its bands.", "In our tests on oxides, the gap in r²SCAN with a U missed measured ones by 0.5 eV on average, and was about as often too wide as too narrow.", "r²SCAN+U can choose the wrong magnetic order, or give one to a crystal that really has none."], "caution": "Some of these results are doubtful; see the notes after them.", "structure": {"cell": {"a": 5.598, "c": 6.855}, "sites": [["Fe", "1a", 0, 0, 0], ["Ga", "2d", "1/3", "2/3", 0.3344], ["Ac", "1b", 0, 0, 0.5], ["Ac", "2d", "1/3", "2/3", 0.8326], ["O", "3f", 0.5, 0, 0.5], ["O", "6i", 0.1681, 0.8319, 0.1687]], "relaxed_in": "r²SCAN+U (U = 2.5 eV on Fe)", "before_relaxation": {"source": "a calculated one from the Alexandria database", "space_group": "P-3m1", "cell": {"a": 5.641, "c": 6.909}, "sites": [["Fe", "1a", 0, 0, 0], ["Ga", "2d", "1/3", "2/3", 0.3336], ["Ac", "1b", 0, 0, 0.5], ["Ac", "2d", "1/3", "2/3", 0.8322], ["O", "3f", 0.5, 0, 0.5], ["O", "6i", 0.1676, 0.8324, 0.1682]]}}, "values": {"formation_energy_eV_per_atom": -2.974, "energy_above_hull_meV_per_atom": 10, "band_gap_eV": 2.44, "gap_is_direct": false, "least_direct_gap_eV": 2.48, "density_g_per_cm3": 9.11, "volume_Å3_per_atom": 12.4, "magnetic_order": "antiferromagnetic", "kind_of_order_is_decided_in_this_method": true, "net_moment_μB_per_formula_unit": 0.0, "formation_energy_with_spin_orbit_eV_per_atom": -2.968, "band_gap_with_spin_orbit_eV": 2.43, "dimensions_of_bonding": 3, "is_polar": false, "nearest_neighbours_Å": {"Ga–O": 1.96, "Fe–O": 2.0, "Ac–O": 2.79}, "neighbours": {"Fe": "6 O at 2.00 Å [FeO₆ octahedron]", "Ga": "6 O (3 at 1.96 and 3 at 1.97 Å) [GaO₆ octahedron]", "Ac1": "12 O at 2.80 Å [AcO₁₂ cuboctahedron]", "Ac2": "12 O (3 at 2.79, 6 at 2.80 and 3 at 2.81 Å) [AcO₁₂ cuboctahedron]", "O1": "2 Ga at 1.97 Å (180° apart) and 4 Ac (2 at 2.79 and 2 at 2.80 Å)", "O2": "1 Ga at 1.96 Å, 1 Fe at 2.00 Å (Ga–O–Fe 180°) and 4 Ac (3 at 2.80 and 1 at 2.81 Å)"}, "shortest_distances_of_other_pairs_Å": {"Ga–Ac": 3.42, "Fe–Ac": 3.43, "Ga–Ga": 3.95, "Ac–Ac": 3.96, "Fe–Ga": 3.96}, "lowest_mixture_of_other_formulas": [{"formula": "AcGaO3", "space_group": "Pm-3m", "share_of_atoms": 0.667, "formation_energy_eV_per_atom": -3.052, "structure_is_from": "the Materials Project"}, {"formula": "AcFeO3", "space_group": "R-3c", "share_of_atoms": 0.333, "formation_energy_eV_per_atom": -2.849, "structure_is_by_analogy": true}], "energy_above_that_mixture_meV_per_atom": 10}, "notes_on_the_results": {"notes": ["Through its 6 O, Fe shares faces with 8 Ac, and corners with 6 Ga. Through its 6 O, Ga shares faces with 8 Ac, and corners with 3 Fe and 3 Ga (Ga–O–Ga 180°). Through its 12 O, Ac1 shares faces with 2 Fe, 6 Ga and 6 Ac, and corners with 12 Ac. Through its 12 O, Ac2 shares faces with 3 Fe, 5 Ga and 6 Ac, and corners with 12 Ac.", "A non-collinear magnetic order, of which none was calculated, is likely to be lower.", "Occupations of the d shells' natural orbitals, out of 1 for each spin, with U = 2.5 eV on Fe: Fe, majority 1.00 × 3, 0.99 × 2 and minority 0.26, 0.25, 0.10 × 3."]}, "run_times": {"relaxation_and_ground_state": ["The learned potential PET-OMat, first guess at the structure, which DFT may not use (15 atoms): 10 s on 4 vCPUs (AMD EPYC).", "r²SCAN+U single point, 7 runs: from 11 s (15 atoms, 36 k-points, light settings) to 96 s (30 atoms, 18 k-points, spin-polarised, light settings) on 4 vCPUs (Intel Xeon), summing to 5.5 min.", "r²SCAN+U single point, 3 runs (spin-polarised): from 27 s (15 atoms, 288 k-points) to 2.9 min (30 atoms, 144 k-points) on 16 vCPUs (Intel Xeon), summing to 4.0 min.", "r²SCAN+U relaxation, 2 runs (15 atoms, 4×4×4 k-mesh, spin-polarised, 7 steps): 57 to 82 s each on 16 vCPUs (Intel Xeon).", "r²SCAN+U search for the lowest filling of the orbitals (15 atoms, 18 k-points, spin-polarised, light settings): 2.6 min on 4 vCPUs (Intel Xeon).", "r²SCAN+U single point with band energies, 3 runs (30 atoms, spin-polarised): from 64 s (24 k-points, bands at 12 k-points) to 3.5 min (144 k-points, bands at 75 k-points) on 16 vCPUs (Intel Xeon), summing to 6.7 min.", "r²SCAN+U+SOC single point with band energies (30 atoms, 24 k-points, bands at 12 k-points): 5.5 min on 16 vCPUs (Intel Xeon).", "Together these used 5.5 vCPU-hours."]}}